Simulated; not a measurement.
{"material": "amorphous SiO₂/largely crystalline HfO₂ with an oxide layer of 75% Y and 25% Sc", "family": "dipole layers between amorphous silica and largely crystalline hafnia", "design": {"dopant": "Y", "codopant": "Sc", "share": 25}, "added_cations_1e14_per_cm2": {"Sc": 1.81, "Y": 5.44}, "method": "Learned potentials made this structure. NEP89 quenched the two films, and PET-MAD relaxed them, and then, with every mass set to 25 u, melted the middle of the stack at 5000 K, held it at 3200 K for 4.5 ps, cooled it to 1400 K in 9 ps and then to 100 K, and relaxed it. r²SCAN at 500 eV (PAW, Γ point, dipole correction) then relaxed it for up to 12 steps, towards 0.12 eV/Å. Atoms tagged 0 stayed where the potentials put them, and those tagged 2 moved as one body. The undoped stacks' and crystalline oxides' values were calculated beforehand in the DFT code, with the same PAW files. A threshold shift is the vacuum step of a blank, which is the same stack with a layer of HfO₂, less this stack's.", "check_against_measurements": "This method missed its check: for six elements, differences between mean shifts were 0.32 V off, where 0.25 was allowed and predicting no change gives 0.44. That supports a large change's direction, and not its size. The other quantities are unchecked. Measured with Sc alone, in other stacks: −0.05 V for a whole film of its oxide, with fixed charge taken out (Adachi et al., ECS Transactions 11(4), 157, 2007). Measured with Y alone, in other stacks: −0.14 V for 0.1 nm of its oxide, and −0.22 V for 0.7 nm (Zheng et al., IEEE Transactions on Electron Devices, 2022).", "limits": "There is no silicon channel, gate metal or fixed charge, and the layer was put at the interface by hand. The potentials have no explicit long-range electrostatics. PET-MAD's energies favour large dipoles more than r²SCAN's do, so it probably exaggerates differences between layers. The slab's free faces can set its gap. The melt's height is fixed by an assumed volume for each oxide, which the added thickness mostly repeats.", "note": "This is one small glass. Its step scatters from glass to glass by 0.6 to 1.2 V, depending on the layer, so only the mean of many is a prediction. A state's shares are as the DFT code divides it among the atoms, and another division would give other shares.", "zero_of_the_shifts": "The blank only adds HfO₂ to HfO₂, which should shift nothing, yet its vacuum step lies 0.26 ± 0.05 V from that of the stack with no layer, for an unknown cause. So the zero of these shifts is unsure by about that much, and those from the blank were mostly more negative than the measured ones.", "threshold_shift_of_all_cells_V": {"mean": -0.371, "standard_error": 0.071, "cells": 128, "mean_from_the_stack_with_no_layer": -0.106}, "r2SCAN": {"vacuum_step_hafnia_less_silica_eV": -1.304, "slab_gap_eV": 4.401, "highest_filled_state_shares": {"O": 0.96, "Si": 0.03, "Hf": 0.0, "Sc": 0.0, "Y": 0.01}, "lowest_empty_state_shares": {"O": 0.43, "Si": 0.0, "Hf": 0.5, "Sc": 0.01, "Y": 0.04}, "threshold_shift_V": -0.322, "largest_force_left_eV_per_angstrom": 0.189, "dopants": {"Sc": {"effective_coordination_number": 4.24, "oxygen_bond_angstrom": 2.073, "share_of_its_oxygens_on_Si": 0.5, "share_of_its_oxygens_on_Hf": 0.6}, "Y": {"effective_coordination_number": 5.57, "oxygen_bond_angstrom": 2.296, "share_of_its_oxygens_on_Si": 0.52, "share_of_its_oxygens_on_Hf": 0.52}}, "Si_O_Si_bridges": 40, "oxygens_on_one_Si": 16, "O_O_bonds": 0}, "structure_from_the_learned_potentials": {"cell_angstrom": [10.5, 10.5, 29.0], "elements": "O Si O O O O O O O O O O O Si Si Si O O Si Si O O O O Si Si O Si Si O Si O Si O O O O Si O Si Si O O O Si O O O O O Si O O O O O O O Si O Si O Si O O Si Si Si Si O O O O Hf O O O Hf O O O Hf O O Hf O O Hf Hf O O Hf O O O O Hf O O O O Hf Hf O Hf O Hf Hf O Hf O O O Hf O O Hf O O Hf O O O Hf Hf O Hf O O O O Hf Hf O O Hf O O O O O Hf O O Sc O O O Y Y Y O O O O Y O O O Y Y O O Sc", "tags": "10011000111011110011001000001110011011000111110101101001111000011100110012112122211122112221111112212122222121121222112122112111221221122111222111111111111111111111", "positions_angstrom": [[5.786, 7.762, 12.721], [8.002, 7.991, 6.007], [7.133, 3.147, 7.378], [7.768, 6.729, 9.485], [2.93, 8.133, 9.678], [8.863, 3.274, 5.47], [6.727, 7.056, 5.621], [1.797, 2.548, 8.457], [0.752, 9.424, 11.532], [2.988, 3.98, 14.896], [0.574, 9.806, 15.584], [3.029, 1.208, 6.543], [8.947, 0.282, 11.144], [4.911, 9.057, 12.392], [7.5, 2.418, 13.832], [10.118, 3.874, 13.807], [7.755, 9.486, 5.346], [6.931, 1.698, 5.121], [1.981, 4.97, 12.143], [2.24, 10.006, 11.758], [6.109, 5.636, 7.753], [7.339, 0.576, 7.482], [9.921, 2.536, 10.402], [2.779, 5.827, 8.359], [5.842, 5.8, 6.166], [6.678, 1.872, 8.249], [9.803, 2.257, 7.926], [6.895, 0.259, 5.923], [3.872, 9.454, 9.669], [2.217, 0.549, 12.954], [3.68, 5.348, 14.352], [10.271, 7.116, 8.138], [10.006, 3.238, 6.608], [2.987, 0.889, 15.312], [7.306, 1.94, 9.727], [5.298, 10.439, 5.925], [6.585, 5.0, 10.749], [8.475, 1.805, 10.861], [10.113, 4.796, 7.053], [2.876, 5.554, 6.759], [8.895, 7.682, 8.797], [4.976, 10.218, 13.557], [7.714, 2.164, 12.231], [5.108, 9.398, 10.76], [10.14, 9.94, 10.475], [7.565, 2.046, 20.228], [8.03, 8.326, 7.592], [2.633, 5.988, 13.292], [1.516, 6.285, 6.174], [2.806, 3.605, 12.115], [2.494, 1.37, 16.872], [4.183, 9.732, 8.091], [3.2, 8.788, 12.419], [0.881, 2.665, 5.958], [4.234, 6.1, 6.036], [9.401, 8.644, 9.942], [0.07, 2.348, 13.896], [2.915, 0.077, 10.394], [3.232, 6.542, 9.711], [3.01, 3.944, 6.566], [10.464, 6.344, 6.715], [6.355, 4.455, 5.351], [4.367, 0.51, 7.129], [3.586, 6.31, 15.684], [0.399, 0.367, 9.364], [6.336, 5.89, 9.409], [2.219, 2.569, 6.877], [7.271, 3.165, 5.766], [0.34, 1.977, 9.11], [4.857, 6.522, 9.82], [9.401, 7.14, 5.708], [5.075, 1.674, 8.031], [0.536, 10.043, 19.638], [9.254, 10.138, 23.451], [2.414, 7.572, 18.197], [7.701, 6.615, 15.059], [5.754, 8.674, 22.057], [7.612, 3.477, 18.347], [2.254, 0.897, 21.871], [2.254, 3.422, 22.059], [7.504, 0.931, 23.826], [9.11, 5.88, 16.268], [0.574, 4.764, 20.028], [7.514, 4.867, 19.756], [7.503, 7.555, 22.347], [4.002, 6.182, 23.818], [5.988, 2.272, 18.308], [4.067, 8.742, 18.142], [2.254, 10.139, 23.452], [4.005, 8.99, 23.878], [9.252, 0.891, 21.868], [5.865, 0.791, 19.739], [9.006, 9.894, 18.009], [7.544, 4.512, 16.618], [5.896, 2.366, 14.189], [3.995, 2.087, 16.957], [5.646, 6.03, 19.74], [4.004, 0.932, 23.822], [2.254, 8.672, 22.06], [2.391, 10.374, 17.687], [5.754, 6.148, 21.866], [0.518, 3.288, 18.622], [4.004, 2.307, 22.351], [9.254, 3.417, 22.062], [5.754, 4.891, 23.447], [7.501, 3.741, 23.877], [4.002, 7.558, 22.349], [9.242, 0.676, 19.708], [7.503, 8.989, 23.874], [7.475, 8.694, 18.586], [4.207, 2.081, 20.234], [0.505, 3.738, 23.877], [3.893, 4.849, 20.017], [5.755, 10.14, 23.451], [9.255, 8.668, 22.059], [0.501, 6.18, 23.827], [9.341, 6.016, 19.724], [9.237, 2.187, 18.262], [9.257, 6.141, 21.866], [2.218, 0.553, 19.822], [2.248, 6.146, 21.868], [4.004, 3.741, 23.877], [0.421, 2.017, 20.238], [2.233, 6.103, 19.707], [0.503, 7.552, 22.352], [4.069, 7.36, 20.157], [4.121, 3.326, 18.624], [7.498, 10.02, 20.088], [0.504, 8.988, 23.879], [7.503, 6.182, 23.818], [4.249, 9.142, 16.16], [2.253, 4.89, 23.45], [7.503, 2.304, 22.352], [0.391, 4.714, 12.601], [2.3, 2.178, 18.615], [0.504, 2.303, 22.351], [5.754, 3.424, 22.057], [0.44, 7.281, 20.109], [2.171, 4.658, 17.986], [8.84, 7.197, 17.96], [5.756, 0.898, 21.87], [9.254, 4.889, 23.451], [0.502, 0.929, 23.823], [9.61, 4.731, 18.038], [1.764, 5.415, 16.187], [2.244, 5.842, 10.8], [5.77, 7.417, 18.064], [5.259, 5.225, 14.046], [6.836, 5.918, 12.72], [0.438, 8.751, 17.66], [5.405, 0.543, 15.776], [5.99, 10.06, 17.938], [0.992, 2.06, 16.64], [8.154, 1.398, 14.934], [4.028, 10.066, 19.708], [3.554, 2.226, 13.536], [7.478, 7.348, 20.186], [10.452, 4.671, 15.215], [8.403, 3.926, 13.778], [5.892, 5.964, 16.19], [2.579, 9.389, 14.684], [5.433, 4.801, 18.052], [0.446, 6.885, 16.365], [10.168, 1.092, 15.362]]}, "structure_after_r2SCAN": {"cell_angstrom": [10.5, 10.5, 29.0], "elements": "O Si O O O O O O O O O O O Si Si Si O O Si Si O O O O Si Si O Si Si O Si O Si O O O O Si O Si Si O O O Si O O O O O Si O O O O O O O Si O Si O Si O O Si Si Si Si O O O O Hf O O O Hf O O O Hf O O Hf O O Hf Hf O O Hf O O O O Hf O O O O Hf Hf O Hf O Hf Hf O Hf O O O Hf O O Hf O O Hf O O O Hf Hf O Hf O O O O Hf Hf O O Hf O O O O O Hf O O Sc O O O Y Y Y O O O O Y O O O Y Y O O Sc", "tags": "10011000111011110011001000001110011011000111110101101001111000011100110012112122211122112221111112212122222121121222112122112111221221122111222111111111111111111111", "positions_angstrom": [[5.996, 8.06, 12.617], [8.002, 7.991, 6.007], [7.133, 3.147, 7.378], [7.731, 6.812, 9.553], [2.912, 8.214, 9.643], [8.863, 3.274, 5.47], [6.727, 7.056, 5.621], [1.797, 2.548, 8.457], [0.82, 9.539, 11.55], [3.595, 4.108, 14.641], [1.008, 10.449, 15.588], [3.029, 1.208, 6.543], [8.952, 0.276, 11.042], [5.075, 9.31, 12.25], [7.748, 2.779, 13.73], [10.293, 4.192, 13.745], [7.755, 9.486, 5.346], [6.931, 1.698, 5.121], [2.133, 5.078, 12.054], [2.306, 10.154, 11.755], [6.109, 5.636, 7.753], [7.339, 0.576, 7.482], [10.02, 2.529, 10.37], [2.779, 5.827, 8.359], [5.842, 5.8, 6.166], [6.678, 1.872, 8.249], [9.803, 2.257, 7.926], [6.895, 0.259, 5.923], [3.862, 9.519, 9.644], [2.338, 0.762, 12.887], [4.157, 5.506, 14.106], [10.271, 7.116, 8.138], [10.006, 3.238, 6.608], [3.522, 1.323, 15.046], [7.33, 1.968, 9.726], [5.298, 10.439, 5.925], [6.576, 4.993, 10.664], [8.567, 1.83, 10.8], [10.113, 4.796, 7.053], [2.876, 5.554, 6.759], [8.895, 7.682, 8.797], [5.192, 10.625, 13.202], [8.024, 2.307, 12.21], [5.178, 9.503, 10.602], [10.195, 9.943, 10.453], [8.174, 2.847, 19.814], [8.03, 8.326, 7.592], [2.837, 6.032, 13.24], [1.516, 6.285, 6.174], [2.954, 3.735, 11.86], [3.038, 1.915, 16.502], [4.183, 9.732, 8.091], [3.36, 8.996, 12.413], [0.881, 2.665, 5.958], [4.234, 6.1, 6.036], [9.488, 8.608, 9.948], [0.14, 2.691, 14.087], [2.943, 0.174, 10.351], [3.247, 6.637, 9.658], [3.01, 3.944, 6.566], [10.464, 6.344, 6.715], [6.355, 4.455, 5.351], [4.367, 0.51, 7.129], [4.057, 6.632, 15.318], [0.424, 0.336, 9.296], [6.31, 5.921, 9.376], [2.219, 2.569, 6.877], [7.271, 3.165, 5.766], [0.371, 1.95, 9.076], [4.872, 6.622, 9.768], [9.401, 7.14, 5.708], [5.075, 1.674, 8.031], [1.056, 10.822, 19.316], [9.838, 10.942, 23.063], [2.967, 8.25, 17.85], [8.193, 7.311, 14.659], [6.337, 9.478, 21.669], [8.181, 4.228, 17.941], [2.838, 1.701, 21.483], [2.838, 4.226, 21.671], [8.088, 1.735, 23.438], [9.568, 6.648, 15.909], [1.137, 5.522, 19.655], [8.032, 5.63, 19.356], [8.087, 8.36, 21.959], [4.586, 6.986, 23.43], [6.554, 3.058, 17.916], [4.621, 9.424, 17.935], [2.838, 10.943, 23.064], [4.589, 9.794, 23.49], [9.836, 1.696, 21.48], [6.412, 1.581, 19.36], [9.541, 10.694, 17.595], [8.01, 5.337, 16.285], [6.133, 2.748, 13.931], [4.521, 2.57, 16.745], [6.203, 6.747, 19.34], [4.588, 1.736, 23.434], [2.838, 9.476, 21.672], [2.975, 11.022, 17.45], [6.338, 6.952, 21.478], [1.08, 4.01, 18.221], [4.588, 3.111, 21.964], [9.838, 4.221, 21.674], [6.338, 5.695, 23.06], [8.085, 4.546, 23.489], [4.586, 8.362, 21.961], [9.785, 1.46, 19.336], [8.087, 9.794, 23.486], [8.031, 9.456, 18.244], [4.858, 2.9, 19.865], [1.089, 4.543, 23.489], [4.438, 5.594, 19.637], [6.339, 10.944, 23.063], [9.839, 9.473, 21.671], [1.085, 6.984, 23.439], [9.883, 6.75, 19.364], [9.781, 2.867, 17.715], [9.841, 6.945, 21.478], [2.779, 1.301, 19.477], [2.832, 6.95, 21.48], [4.588, 4.545, 23.489], [0.865, 2.819, 19.854], [2.777, 6.773, 19.311], [1.087, 8.356, 21.964], [4.667, 8.138, 19.759], [4.66, 4.052, 18.196], [8.066, 10.801, 19.725], [1.088, 9.792, 23.491], [8.087, 6.987, 23.43], [4.785, 9.568, 15.904], [2.837, 5.694, 23.062], [8.086, 3.108, 21.964], [0.546, 4.84, 12.442], [2.86, 2.994, 18.459], [1.088, 3.108, 21.963], [6.338, 4.228, 21.669], [0.976, 8.051, 19.679], [2.656, 5.366, 17.556], [9.433, 7.971, 17.604], [6.34, 1.702, 21.482], [9.838, 5.693, 23.063], [1.086, 1.733, 23.435], [10.114, 5.455, 17.707], [2.146, 5.996, 15.696], [2.269, 6.033, 10.774], [6.388, 8.149, 17.736], [5.725, 5.566, 13.747], [7.174, 6.273, 12.374], [0.944, 9.33, 17.521], [5.903, 1.078, 15.502], [6.495, 10.77, 17.639], [1.574, 2.645, 16.44], [8.218, 1.818, 14.982], [4.602, 10.848, 19.44], [3.948, 2.378, 13.134], [8.091, 8.121, 19.82], [10.742, 5.216, 14.965], [8.6, 4.277, 13.61], [6.306, 6.786, 15.777], [2.912, 9.802, 14.642], [5.88, 5.6, 17.628], [1.004, 7.553, 15.914], [10.347, 1.578, 15.704]]}, "run_times": ["melt and quench of 2 cells with the learned potential PET-MAD, 64 runs (164 atoms): 2,374 to 6,176 s each on 4 vCPUs (AMD EPYC, Intel Xeon).", "r²SCAN relaxation, 128 runs (164 atoms): 116 to 1,543 s each on 16 vCPUs (AMD EPYC, Intel Xeon).", "HSE06 single point, 4 runs (164 atoms): 417 to 856 s each on 16 vCPUs (AMD EPYC, Intel Xeon)."]}